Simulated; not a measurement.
{"material": "amorphous Si₆₁P₂₅Al₁₄ oxide", "nominal_atomic_percent": {"Al": 4.58, "O": 67.27, "P": 8.18, "Si": 19.97}, "how_its_cells_were_made": "The learned potential PET-MAD-S 1.6 cooled 6 melts of about 100 atoms (starting temperature 4100 to 4500 K) at 90 to 99 K/ps, with its pressure corrected to DFT's, to 45% of their starting temperature, and then to 300 K in a few ps. VASP, in r²SCAN+rVV10 without spin, then relaxed each glass's atoms and volume at 0 K. Springs kept the hot anions from pairing. So fast a quench leaves more disorder than a real glass has, and the composition may really crystallise or unmix.", "cells": 6, "density": {"method": "The volume that VASP's r²SCAN+rVV10 gave after the learned potential's quench.", "known_error": "It was 4% from the measured density (root mean square) in 45 oxide glasses and dense films.", "caution": "Some of these results are doubtful; see the notes after them.", "g_per_cm3": 2.29, "notes_on_the_results": {"caution": ["In cell 3, 10% of the volume lies over 2.2 Å from any atom, where another cell of this glass has 3%. Such holes can put the density, the conductivity and the dielectric constants far under a dense film's."]}}, "thermal_conductivity": {"method": "Calculated by the harmonic theory of Allen and Feldman, in r²SCAN+rVV10 without spin, by our plane-wave PAW DFT code. That relaxed each cell's atoms again at its volume, to 0.003 eV/Å, and found its force constants by perturbation theory, at 500 eV and Γ. They were interpolated to 4×4×4 wavevectors, with the long-ranged forces of the Born charges. A mode's diffusivity sums its couplings to the others by the heat flux, and we gave that sum's delta function a Gaussian's standard deviation of 1.5 to 1.6 meV, which is four spacings of the lower half of the modes. The modes have Bose–Einstein statistics, and the structure is frozen at every temperature. Anharmonicity, the long free paths of sound waves, any electrons' heat and a film's interfaces are left out.", "known_error": "It usually reads low, and it failed its check on films. For about 55 bulk oxide glasses at room temperature, it gave a median 0.8 of the measured value, and 0.65 to 1.1 for eight in ten. About a quarter of those were measured as diffusivities, which we multiplied by our own heat capacities. For 19 oxide and nitride films the median was 0.8 too, but that range was 0.5 to 1.6, and it predicted the changes between one laboratory's films no better than assuming none. In–Zn and In–Ga–Zn oxides read 0.45 to 0.75, and no oxide of Hf or Zr could be checked. Other temperatures are nearly unchecked, and the cold values can be much lower still, as Si₃N₄'s was at 100 K.", "numerical_tests": "In tests on three to fourteen oxide cells each, other k-points, a higher cutoff or HSE06 moved the value at 300 K by under 2%. Twice the atoms moved Al₂O₃'s by 2%, and SiO₂'s by −1 ± 8%. VASP's force constants, with our own sum, agreed within 3% in two cells.", "cautions": ["Some of these results are doubtful; see the notes after them."], "at_300_k_w_per_m_k": 0.847, "its_standard_error_over_the_cells": 0.03, "by_cell_at_300_k_w_per_m_k": {"1": 0.831, "2": 0.786, "3": 0.769, "4": 0.847, "5": 0.941, "6": 0.907}, "thermal_diffusivity_at_300_k_mm2_per_s": 0.503, "by_temperature_w_per_m_k": {"100 K": 0.425, "150 K": 0.587, "200 K": 0.701, "250 K": 0.784, "300 K": 0.847, "400 K": 0.934, "500 K": 0.989, "600 K": 1.03}, "notes_on_the_results": {"cautions": ["In cell 3, some interpolated modes away from Γ are imaginary, and are left out."]}}, "minimum_thermal_conductivity": {"method": "Cahill and Pohl's formula, for comparison, with the speeds of sound from Voigt's averages of VASP's r²SCAN+rVV10 elastic constants. For those a learned potential proposed how the ions follow a strain.", "known_error": "For about 75 oxides and nitrides, the value at 300 K was a median 1.0 times the measured one, and 0.7 to 1.6 for eight in ten. Such cells' Young's moduli average about a fifth under the measured ones, so the speeds are probably a tenth low.", "longitudinal_and_transverse_speeds_km_per_s": [5.41, 3.3], "at_300_k_w_per_m_k": 0.99, "at_high_temperature_w_per_m_k": 1.1}, "thermodynamics": {"method": "Our harmonic sums over the same r²SCAN+rVV10 modes of our DFT code, at constant volume.", "known_error": "They weren't checked against measurements. They leave out anharmonicity, expansion, the glass transition and the configurational entropy.", "heat_capacity_j_per_g_k": {"100 K": 0.264, "150 K": 0.412, "200 K": 0.539, "250 K": 0.645, "300 K": 0.735, "400 K": 0.872, "500 K": 0.966, "600 K": 1.03}, "vibrational_entropy_at_300_k_j_per_k_and_mole_of_atoms": 14.3, "zero_point_energy_mev_per_atom": 104.0}, "vibrations": {"method": "Our sums over the same harmonic r²SCAN+rVV10 modes and Allen–Feldman diffusivities of our DFT code, with the cells pooled. A participation ratio is 1 where all atoms share a mode's energy equally.", "known_error": "They weren't checked against measurements. In four cells of various glasses, VASP's wavenumbers agreed within about 5 cm⁻¹ (root mean square). So small a cell describes the lowest band poorly, and overstates a localised mode's participation ratio.", "columns": ["per cent of the modes", "their mean diffusivity in mm²/s", "per cent of the conductivity at 300 K", "their mean participation ratio at Γ", "per cent of the infrared intensity at Γ, by the Born charges of every cell"], "by_wavenumber_per_cm": {"0 to 100": [6.5, 0.889, 19.3, 0.47, 0.1], "100 to 200": [11.2, 0.743, 26.7, 0.5, 0.3], "200 to 300": [11.3, 0.583, 19.7, 0.48, 1.0], "300 to 400": [13.0, 0.428, 14.9, 0.48, 4.1], "400 to 500": [11.7, 0.298, 8.2, 0.44, 10.9], "500 to 600": [6.4, 0.28, 3.5, 0.4, 4.6], "600 to 700": [5.6, 0.328, 2.9, 0.36, 3.4], "700 to 800": [7.3, 0.261, 2.4, 0.32, 5.4], "800 to 900": [4.8, 0.13, 0.7, 0.21, 3.7], "900 to 1000": [2.2, 0.054, 0.1, 0.07, 8.4], "1000 to 1100": [7.8, 0.157, 0.7, 0.19, 35.3], "1100 to 1200": [7.7, 0.253, 0.8, 0.23, 16.3], "1200 to 1300": [3.3, 0.222, 0.2, 0.12, 4.7], "1300 to 1400": [1.1, 0.036, 0.0, 0.03, 1.8]}}, "dielectric_response": {"method": "Perturbation theory in r²SCAN+rVV10 by our DFT code, on a shifted 2×2×2 mesh, with the ions' part from the harmonic modes at Γ. One soft mode can dominate that part in a cell, so these are medians over every cell.", "known_error": "These weren't themselves checked against measurements. In 356 oxide cells both constants were a median 2% above those of a method in VASP, whose static constant erred by about 25% against measured oxides. That one was 1.6 to 1.8 times too high for five of nine films with much La or Zr, and only 0.4 to 0.6 of the four highest measured constants, those of Nb₂O₅, SrTa₂O₆, LaLuO₃ and a bismuth borate.", "electronic_dielectric_constant": 2.18, "static_dielectric_constant": 4.04, "mean_born_charges_e": {"Al": 2.72, "O": -1.56, "P": 3.45, "Si": 3.24}}, "run_times": ["r²SCAN+rVV10 relaxation, perturbation theory with a field and Allen–Feldman sums in our DFT code, 6 runs (98 to 104 atoms): 363 to 662 s each on 16 vCPUs (AMD EPYC)."]}